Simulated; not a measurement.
{"formula": "NaPbF3", "space_group": "R3c", "property": "effective masses", "method": {"name": "r²SCAN without spin–orbit coupling or phonons, as the bare bands' conductivity masses, averaged over each edge's carriers at 300 K", "program": "The DFT code and BoltzTraP2 26.3.1"}, "notes": ["A carrier's mass is the harmonic mean over directions.", "The distance to the next band is the least at one k-point, among the states within 0.1 eV of the edge.", "Spin–orbit coupling on its heavy atoms can change the masses markedly.", "Coordinates of k are in the reciprocal axes of the conventional cell.", "The remaining notes are on the crystal's structure and ground state.", "Without spin–orbit coupling, the gap in r²SCAN of a halide of Tl or Pb is typically about 10% too narrow.", "With spin–orbit coupling a gap in r²SCAN is usually too narrow, so it needn't be nearer the real one than the gap without."], "caution": "Some of these results are doubtful; see the notes after them.", "structure": {"cell": {"a": 6.106, "c": 14.682}, "sites": [["Na", "6a", 0, 0, 0], ["Pb", "6a", 0, 0, 0.2235], ["F", "18b", 0.0455, 0.2927, 0.1087]], "relaxed_in": "r²SCAN", "starting_structure": "a calculated one, made by putting other elements into a structure from the Materials Project or the Crystallography Open Database and relaxing it with the learned potential PET-OMat"}, "values": {"electron_mass_mₑ": 0.71, "electron_masses_by_direction_mₑ": {"in the ab plane": 0.73, "along c": 0.68}, "electron_density_of_states_mass_mₑ": 1.6, "effective_density_of_conduction_states_at_300_K_per_cm3": 5.1e+19, "conduction_bottom_at": "zone-boundary point k = (0, 0.5, 1)", "distance_to_the_next_conduction_band_eV": 0.7, "hole_mass_mₑ": 5.0, "hole_masses_by_direction_mₑ": {"in the ab plane": 6.8, "along c": 3.3}, "hole_density_of_states_mass_mₑ": 11, "effective_density_of_valence_states_at_300_K_per_cm3": 9.3e+20, "valence_top_at": "near k = (0, 0, 0.86)", "distance_to_the_next_valence_band_eV": 0.11}, "ground_state": {"method": "r²SCAN", "program": "dft", "energy_above_hull_meV_per_atom": 19, "magnetic_order": "none"}, "notes_on_the_results": {"on_the_method": {"known_error": "We have no test on bands as narrow as its holes', whose masses depend strongly on the functional, and whose real carriers often hop as small polarons."}}, "run_times": {"this_property": ["r²SCAN single point with band energies, 2 runs (10 atoms, 4×4×4 k-mesh): 9 s (bands at 1 k-point) and 12 s (bands at 44 k-points) on 4 vCPUs (Intel Xeon).", "r²SCAN single point with band energies, 5 runs (10 atoms, 4×4×4 k-mesh): from 10 s (bands at 259 k-points) to 43 s (bands at 320 k-points) on 16 vCPUs, summing to 1.9 min.", "BoltzTraP2, band interpolation and Boltzmann transport (10 atoms, 3 bands, 763 irreducible k-points): 31 s on 4 vCPUs (AMD EPYC).", "Together these used 33 vCPU-minutes."]}}